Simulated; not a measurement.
{"formula": "FeCu5Al2", "space_group": "P4/mmm", "property": "optical response and colour of a metal", "method": {"name": "r²SCAN", "program": "dft", "known_error": "In our tests on 21 metals, its reflectance near 633 nm missed the measured one by 4 percentage points in the median, but by 19 to 28 in copper, TiN and AuAl₂, and in an earlier test by 38 in VN."}, "notes": ["The spectrum is that of independent particles, without local fields or spin–orbit coupling. The free electrons' damping isn't calculated, but taken as 0.1 eV. The transitions between bands are smeared by 0.1 eV, and their lifetimes, which would smooth peaks and dips, are left out.", "A reflectance is a flat surface's at normal incidence, and the colour is that of its mirror reflection in daylight. They and ε are means over polarisations. The film is free-standing and has that mean ε, and the sunlight is AM1.5G. The sphere is far smaller than the wavelength, and a value for a range is a mean over photon energy.", "r²SCAN puts the filled d bands of Cu too high, so any transitions from them begin too low, in a true metal by some tenths of an eV. These are the figures of the magnetic order that is given, and can change much with that order. The plasma energy and colour can be far off if the moments are false.", "The lowest plasmon is taken as the first energy at which ε₁ rises through zero with an ε₂ under 2, or under 5 if that zero is sharp. The strongest peak of energy loss can lie far higher. Over 8 eV ε₁ often grazes zero, so the plasmon can be many eV wide, and another zero could have counted. Its energy hasn't been tested against measurement.", "The remaining notes are on the crystal's structure and ground state.", "r²SCAN puts the magnetic metals Cr, Fe and Co too low in energy beside many of their compounds, so one that has been made can seem unstable, most of all where that element is among its competing phases.", "r²SCAN can give a metal moments that are too large, or that the real one lacks, and can choose the wrong order."], "caution": "The crystal's structure or ground state is in some doubt; see the notes after the results.", "structure": {"cell": {"a": 3.713, "c": 7.066}, "sites": [["Fe", "1a", 0, 0, 0], ["Cu", "1d", 0.5, 0.5, 0.5], ["Cu", "4i", 0, 0.5, 0.2518], ["Al", "1b", 0, 0, 0.5], ["Al", "1c", 0.5, 0.5, 0]], "relaxed_in": "r²SCAN", "starting_structure": "a calculated one from the Open Quantum Materials Database"}, "values": {"unscreened_plasma_energy_of_free_electrons_eV": 6.72, "least_unscreened_plasma_energy_over_polarisations_eV": 6.27, "polarisation_of_plasmon_and_onset": "none, as they are those of the mean ε", "lowest_plasmon_eV": 17.1, "interband_onset_eV": null, "reflectance_percent": {"450 nm": 50, "550 nm": 61, "633 nm": 68, "650 nm": 70}, "permittivity_at_633_nm": {"ε1": -11, "ε2": 12}, "interband_ε2": {"0.5 eV": 44, "0.75 eV": 39, "1 eV": 36, "1.25 eV": 25, "1.5 eV": 22, "2 eV": 12, "3 eV": 10, "5 eV": 6.7}, "plasmonic_quality_−ε1/ε2_at_633_nm": 0.89, "colour_CIELAB": {"L*": 83, "a*": 0, "b*": 10, "C*": 10}, "sunlight_absorbed_by_an_opaque_piece_percent": 30, "daylight_through_a_10_nm_film_percent": 33, "width_of_hyperbolic_range_eV": 0.0, "absorption_of_a_small_sphere_in_water_um2_per_um3": {"400 to 700 nm": 22, "700 to 1350 nm": 3.6}, "mean_interband_ε2_from_800_to_2500_nm": 32}, "ground_state": {"method": "r²SCAN", "program": "dft", "energy_above_hull_meV_per_atom": 63, "magnetic_order": "ferromagnetic"}, "notes_on_the_results": {"notes": ["The free electrons' plasma energy is 6.72 eV (6.9 across c and 6.3 along c). With the transitions between bands, the lowest plasmon lies at 17.10 eV, where the mean ε₁ rises through zero and ε₂, with the free electrons' part, is 0.89.", "The mean ε₂ of the transitions between bands is already over 1 at 0.3 eV, the lowest energy that is looked at, so no onset is given. A clear window, in which it stays under 1 just above the plasmon, is looked for only where the plasmon lies under 5 eV.", "At 633 nm, depending on the polarisation, it reflects 65% across c and 72% along c, a contrast of 7 points.", "The absorption of a small sphere of it in water has no strong, clear peak between 0.5 and 5 eV, but rises to 73 μm² per μm³ by 5 eV. The sphere's plasmon needs ε₁ near −3.5 and a small ε₂.", "The remaining notes are on the crystal's structure and ground state.", "The crystal's relaxation moved far from the starting structure."]}, "run_times": {"this_property": ["r²SCAN single point with independent-particle optics (8 atoms, 968 k-points, 484-point k-mesh for the optics, 99 bands, k·p interpolation between the k-points, spin-polarised): 2.7 min on 4 vCPUs (Intel Xeon)."]}}